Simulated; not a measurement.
{"formula": "BaC2", "space_group": "C2/c", "property": "band gap", "method": {"name": "HSE06, without phonons or spin–orbit coupling, but for the values that name the coupling", "program": "dft", "known_error": "In our tests on 150 semiconductors to which it gave 1 to 4 eV, HSE06 missed the measured gap by 0.3 eV on average, and was up to about 1 eV too narrow in ionic ones."}, "notes": ["Coordinates of k are in the reciprocal axes of the conventional cell."], "values": {"band_gap_eV": 3.25, "gap_type": "indirect", "valence_top_at": "zone-boundary point k = (0.5, 0.5, −0.5)", "conduction_bottom_at": "zone-boundary point k = (1, 0, 0)", "least_direct_gap_eV": 3.35, "least_direct_gap_at": "zone-boundary point k = (1, 0, 0)", "band_gap_with_spin_orbit_eV": 3.25}, "structure": {"cell": {"a": 7.568, "b": 4.782, "c": 8.182, "beta": 108.76}, "sites": [["Ba", "4e", 0, 0.1865, 0.25], ["C", "8f", 0.2321, 0.3495, 0.9473]], "relaxed_in": "r²SCAN", "starting_structure": "a calculated one from the Materials Project"}, "ground_state": {"method": "r²SCAN", "program": "dft", "energy_above_hull_meV_per_atom": 44, "band_gap_eV": 2.33, "magnetic_order": "none"}, "notes_on_the_results": {"notes": ["Spin–orbit coupling doesn't change the gap in r²SCAN on this structure, and so is taken not to change HSE06's."]}, "run_times": {"this_property": ["HSE06 single point with band energies (6 atoms, 75 k-points, bands at 5 k-points): 27 s on 16 vCPUs (AMD EPYC).", "r²SCAN+SOC single point with band energies (6 atoms, 75 k-points, with a search for the band edges over many further k-points): 26 s on 16 vCPUs (AMD EPYC).", "Together these used 14 vCPU-minutes.", "Of these, the runs added for a study of the band edges with spin–orbit coupling (methods run: r²SCAN+SOC) used 6.9 vCPU-minutes.", "A calculation may also rest on runs that weren't added for it."]}}